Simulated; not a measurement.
{"formula": "Y2Ga", "space_group": "I4/mcm", "property": "magnetic ground state among collinear orders", "method": {"name": "r²SCAN", "program": "dft", "known_error": "On metals with no moment on V to Ni or in an f shell in our tests, it told rightly whether a magnet has a net moment or is an antiferromagnet in 4 of 7, gave moments to 7 of 18 that have no magnetic order, and made weak magnets' moments several times too large. Its competing phases and elements may have used any of our builds. Put on one zero, their energies agreed within 0.13 meV per atom in nine of ten, but about one magnetic run in fifty ended in another state."}, "notes": ["The moments are spins alone, and a site's is that within a sphere whose radius is about 0.4 of its atom's shortest bond.", "r²SCAN can give a metal moments that are too large, or that the real one lacks, and can choose the wrong order."], "caution": "Some of these results are doubtful; see the notes after them.", "structure": {"cell": {"a": 7.147, "c": 6.435}, "sites": [["Y", "8h", 0.1765, 0.6765, 0], ["Ga", "4a", 0, 0, 0.25]], "relaxed_in": "r²SCAN", "starting_structure": "a calculated one from the Alexandria database"}, "values": {"magnetic_order": "antiferromagnetic", "kind_of_order_is_decided_in_this_method": true, "net_moment_μB_per_formula_unit": 0.0, "site_moments_μB": {"Y": [0.11, -0.11]}, "list_of_orders": [{"order": "the ground state's order (spins opposed in none of the Y–Y pairs at 3.54 Å, none at 3.57 Å and all at 3.72 Å)", "energy_meV_per_magnetic_atom": -7.2}, {"order": "spins opposed in none of the Y–Y pairs at 3.54 Å, all at 3.57 Å and half at 3.72 Å", "energy_meV_per_magnetic_atom": -3.4}, {"order": "parallel spins (0.3 μB on Y)", "energy_meV_per_magnetic_atom": 0}, {"order": "spins opposed in half of the Y–Y pairs at 3.54 Å, none at 3.57 Å and none at 3.72 Å (0.2 μB on Y)", "energy_meV_per_magnetic_atom": 4.6}, {"order": "spins opposed in all of the Y–Y pairs at 3.54 Å, none at 3.57 Å and none at 3.72 Å", "energy_meV_per_magnetic_atom": 18.5}]}, "ground_state": {"method": "r²SCAN", "program": "dft", "energy_above_hull_meV_per_atom": 60}, "notes_on_the_results": {"notes": ["By their coarse meshes of k-points, the list's energies can be several meV off.", "Another structure of this formula, one built by analogy with a form of Y₂Al, in space group Pnma, lies 23 meV per atom below the crystal.", "Spins are parallel out to 3.57 Å, and opposed in all of the Y–Y pairs at 3.72 Å and in all at 4.09 Å.", "This is the lowest state found from nine collinear starts. The list's distances and energies, per Y, are from rougher runs with fewer k-points, on the structure relaxed from parallel spins. With the full k-points, and relaxed only where that promised a gain, this state lies 11.6 meV per Y below parallel spins. Relaxing this order promised next to no gain, so its structure is the one to which the parallel start relaxed. The list leaves out the state without moments, which lies at +51."]}}